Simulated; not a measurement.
{"formula": "DyNbO4", "space_group": "I4_1/a", "property": "point defect", "of": {"defect": "Mg on Dy's site"}, "method": {"name": "HSE06 supercell at one k-point, with the atoms held where r²SCAN left them after a search in PBEsol, and corrected for its size", "program": "VASP 6.6.1, with our DFT code for the band gap and the permittivities, and pydefect 0.10.1 for the correction"}, "notes": ["Charges from +3 to −1 were calculated, in a supercell of 60 atoms whose images lie 9.9 Å apart. There, at one mean-value k-point, away from Γ, VASP relaxed 15 defect structures with PBEsol, and then, with r²SCAN, the best at each charge that the defect held. A relaxation stops, often at its first step in the second functional, once it is predicted to gain under 4 meV more in the first or 8 meV in the second, and that gain is counted. One that runs out of steps may have up to 50 meV left. The size correction (after Kumagai and Oba) uses a static permittivity of 14 to 21 by axis.", "This Mg has no valence electron left to give once the defect's charge is −1, so at +1 the further holes are on the host's atoms. Only the nearest neighbours are listed, so longer bonds may be left out.", "In such a compound of Nb, HSE06's gap may be too wide as well as too narrow, and the levels' depths err with it.", "The remaining notes are on the crystal's structure and ground state.", "Dy is calculated as trivalent, with its 4f electrons held in the core, so their moment and levels are left out. Its PAW file is pslibrary's, regenerated with an added f projector that was set by agreement with VASP.", "The gap in r²SCAN is usually too narrow, but the 4f levels that are left out, above all Pr's and Tb's, can really lie inside a wide gap, and make the real one narrower still."], "caution": "Some of these results are doubtful; see the notes after them.", "structure": {"origin_choice": 2, "cell": {"a": 5.191, "c": 10.965}, "sites": [["Dy", "4a", 0, 0.25, 0.125], ["Nb", "4b", 0, 0.25, 0.625], ["O", "16f", 0.1778, 0.0003, 0.2852]], "relaxed_in": "r²SCAN", "starting_structure": "a calculated one from the Materials Project"}, "values": {"host_band_gap_eV": 5.46, "stable_charges": [2, 1, -1], "transition_levels": [{"charges": "+2/+1", "above_valence_band_eV": 0.83, "below_conduction_band_eV": 4.63}, {"charges": "+1/-1", "above_valence_band_eV": 1.18, "below_conduction_band_eV": 4.28}]}, "ground_state": {"method": "r²SCAN", "program": "our DFT code", "energy_above_hull_meV_per_atom": 0, "magnetic_order_without_4f_moments": "none"}, "notes_on_the_results": {"notes": ["VASP then ran HSE06 on four of the defect's structures and on the perfect cell, with the atoms held. Those are the states that were stable in r²SCAN or might become so, and the hybrid hasn't tested any other charge. The valence-band top is the perfect cell's highest level, moved by r²SCAN's step from its k-point to the true top, and the gap of 5.5 eV is HSE06's by our DFT code. The 4f electrons of Dy are held in the core, so any band edge, level or trapping that they would bring is left out.", "As the Fermi level rises through the gap, the defect's charge goes from +2 to +1, then −1. (+2/+1) lies 0.83 eV above the valence-band top and 4.63 eV below the conduction-band bottom. (+1/−1) lies 1.18 eV above the valence-band top and 4.28 eV below the conduction-band bottom. It takes more than one electron at once (negative U), and there the charge 0 lies 0.53 eV higher.", "Counting from the valence-band top, the study from r²SCAN's energies, in the same gap, has (+2/+1) at 0.87 eV; (+1/−1) at 1.09 eV.", "At a charge of −1, it has 8 O at 2.23 to 2.46 Å, where Dy had 8 O at 2.33 to 2.37 Å. At a charge of +1, it has 6 O at 2.11 to 2.27 Å, where Dy had 8 O at 2.33 to 2.37 Å (of which 2 O are now 2.62 to 2.81 Å away), and lies 0.4 Å off the site, and one O atom has moved 1.1 Å off its site, and two O have formed a bond of 1.48 Å. At a charge of +2, with one unpaired electron and 85% of the atoms' spin on two O, it has 7 O at 2.02 to 2.43 Å, where Dy had 8 O at 2.33 to 2.37 Å (of which 1 O is now 2.83 Å away), and lies 0.5 Å off the site, and one O atom has moved 1.2 Å off its site, and two O have formed a bond of 1.35 Å.", "At a charge of +2, HSE06 leaves a force of 1.7 eV/Å, net of any in the perfect cell, on an atom, so that state might gain up to some tenths of an eV by relaxing.", "Another form of this crystal is 3 meV per atom lower, so this one may be unstable to a distortion that this supercell can't hold."], "on_the_method": {"known_error": "Only two deep acceptors' levels were checked, which were 0.06 and 0.13 eV deeper than measured."}}, "run_times": {"this_property": ["Our DFT code, r²SCAN single point (12 atoms, 75 k-points): 5 s on 4 vCPUs (Intel Xeon).", "Our DFT code, HSE06 single point with band energies (12 atoms, 32 k-points, bands at 3 k-points): 28 s on 16 vCPUs (AMD EPYC).", "Our DFT code, r²SCAN single point with band energies (12 atoms, 128 k-points, bands at 4 k-points): 5 s on 4 vCPUs (Intel Xeon).", "Our DFT code, r²SCAN DFPT Γ-point phonons, permittivity and Born charges with their ground state (12 atoms, 75 k-points): 5.8 min on 4 vCPUs (Intel Xeon 6975P-C).", "pydefect, finite-size charge corrections, 28 runs: 2 to 3 s each on 4 vCPUs (AMD EPYC), summing to 64 s.", "Its runs, timed or not, include those on the perfect crystal, and the semilocal search for the defect's structures."]}}